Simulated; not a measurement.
{"formula": "NaAlTe2", "space_group": "I4/mcm", "property": "lattice thermal conductivity", "of": {"temperature_K": 600}, "method": {"name": "the phonons' Boltzmann equation with three-phonon, four-phonon and isotope scattering, and wave-like tunnelling between branches, on forces from r²SCAN+rVV10", "program": "The DFT code, phono3py 4.13 and FourPhonon 1.3, with our own scripts for the force constants", "known_error": "In our tests near 300 K, some in PBEsol, crystals that were too anharmonic for this method or had imaginary modes came out at 0.3 to 4 times the measured value."}, "notes": ["The crystal is taken as perfectly ordered, and any mixing of its elements on one kind of site, as in a solid solution, would usually lower the conductivity, and greatly if their masses differ widely.", "Wavevectors q are in the reciprocal axes of the conventional cell.", "The values leave out spin–orbit coupling.", "The remaining notes are on the crystal's structure and ground state.", "The gap in r²SCAN+rVV10 is typically 20 to 30% too narrow, by our tests."], "caution": "Some of these results are doubtful; see the notes after them.", "structure": {"cell": {"a": 8.2, "c": 6.823}, "sites": [["Na", "4a", 0, 0, 0.25], ["Al", "4b", 0, 0.5, 0.25], ["Te", "8h", 0.1738, 0.6738, 0]], "relaxed_in": "r²SCAN+rVV10", "starting_structure": "a calculated one from the Materials Project"}, "values": {"conductivity_W_per_m_K": null}, "ground_state": {"method": "r²SCAN+rVV10", "program": "dft", "energy_above_hull_meV_per_atom": 0, "magnetic_order": "none"}, "notes_on_the_results": {"notes": ["The conductivity isn't settled, since at 600 K the calculated widths of its phonons are on average 21.5% of their frequencies, counting none as over 100%, and we trust this perturbation theory only up to 8%. Without four-phonon scattering, whose calculated rates are unsure once they are so high, the mean width would be 5.8%. The fitted force constants give no imaginary phonon.", "The solution itself came to 0.49 W/(m K), as a mean over directions. That and the figures below may be far off, and count as no values. In our tests, crystals that were too anharmonic mostly came out at 0.4 to 0.9 times their measured conductivities, but CuI at 4 times. The force constants were fitted to the forces in 90 randomly displaced supercells, with Born charges found by perturbation theory with r²SCAN.", "By direction, the solution came to 0.29 W/(m K) in the plane of a and b, and 0.90 along c.", "The heat capacity is 1.42 MJ/(m³ K). In displacements as large as classical thermal motion's, the cubic forces are 30% of the harmonic ones. The strongest bonds set that figure, which says little of a loosely held atom. Over all the modes, most of which carry little heat, the phonons' widths are on average 21.5% of their frequencies, and would be 5.8% without four-phonon scattering. Four-phonon collisions make 44% of the scattering of those that carry the heat.", "Half of the heat is carried by phonons below 48 cm⁻¹, and nine tenths below 327, in a spectrum that reaches 368 and whose widest gap runs from 162 to 258. Half is carried by free paths of over 2.0 nm, in modes that hold 2.9% of the heat capacity. Half is carried by phonons that are faster than 1.8 km/s, and half by those that live longer than 1.2 ps. These medians follow whichever modes still carry the heat, so more scattering can raise them. Those figures are of the mean over directions. In the worst one, half of the heat is carried by modes that hold 1.0% of the heat capacity, and the carriers' velocities have a median component that way of 1.2 km/s, and their lifetimes a median of 1.3 ps. In the best, those are 2.5%, 1.7 km/s and 1.2 ps.", "By frequency, in steps of 50 cm⁻¹ from zero, the shares of the heat are 53, 13, 8, 0, 0, 5 and 20%, with 2% above 350. By branch, counted from the lowest at each wavevector, the first 6 carry 12, 17, 28, 1, 1 and 0%, and the other 18 together 41%.", "These are the 8 modes with the largest shares of the heat on this mesh of 1,458 wavevectors, each with its number of equivalent wavevectors, its frequency, speed and lifetime, and their joint share: branch 3 at q = (1/9, 0, 1/9), ×8, 26 cm⁻¹, 3.9 km/s, 6.9 ps, 4.9%; branch 3 at q = (0, 0, 1/9), ×2, 24 cm⁻¹, 4.2 km/s, 15 ps, 4.1%; branch 3 at q = (1/9, 0, 2/9), ×8, 46 cm⁻¹, 3.7 km/s, 4.3 ps, 2.1%; branch 3 at q = (1/9, 1/9, 1/9), ×8, 28 cm⁻¹, 3.5 km/s, 3.8 ps, 1.9%; branch 2 at q = (2/9, 1/9, 1/9), ×16, 25 cm⁻¹, 2.1 km/s, 4.8 ps, 1.5%; branch 3 at q = (1/9, 1/9, 2/9), ×8, 47 cm⁻¹, 3.6 km/s, 3.3 ps, 1.4%; branch 2 at q = (1/9, 1/9, 1/9), ×8, 20 cm⁻¹, 2.2 km/s, 5.5 ps, 1.1%; branch 2 at q = (1/9, 0, 0), ×4, 9 cm⁻¹, 1.9 km/s, 13 ps, 1.1%. The modes nearest Γ also stand for the longer waves that the mesh misses, so their shares, and those of the lowest frequencies, depend on the mesh. The four-phonon rates are sampled at random, so the lifetime and share of a mode that is scattered mostly that way can be far off.", "It would be 85% higher without four-phonon scattering, the same with one isotope of each element, and the same by relaxation times, which treat every collision as resisting the flow. Tunnelling between modes gives 29% of it, or 0.14 W/(m K), which is left out of the shares of the heat above. Our own correction for the longest sound waves, which phono3py's mesh samples poorly, gives 6% of the conductivity. In grains of 100 nm, whose walls scatter every phonon, it is 0.47 W/(m K), or 96% as much. That includes 0.14 W/(m K) of tunnelling, which was calculated again with the walls' scattering added to the modes' widths. Of the heat in those grains, tunnelling aside, half is carried below 52 cm⁻¹ and nine tenths below 329, and the lowest three branches carry 53%. With tunnelling, the conductivity within such a grain is 0.28 W/(m K) along a, 0.28 along b and 0.84 along c. Tunnelling isn't calculated again for the mean values without four-phonon scattering and with one isotope of each element, but is held at 0.14 W/(m K).", "By the fitted force constants, the lowest optical mode at Γ is 62 cm⁻¹, moving the atoms mostly along c, with 92% of its kinetic energy on Na; and the lowest mode of the waves that double the cell, at q = (1/2, 1/2, 0), is 30 cm⁻¹, moving the atoms mostly perpendicular to c, with 91% of its kinetic energy on Te. Under 40 cm⁻¹ the fit can be off by tens of cm⁻¹, and can hide a weak instability. A mode can be low because its atoms are heavy, so these shares needn't show which atom is held most loosely.", "At 600 K its phonons are strongly damped. Heat then also shifts their frequencies, which is left out, and can change the value by a third or more.", "A separate calculation of its harmonic spectrum, by frozen waves, found no imaginary mode at its own wavevectors."]}, "run_times": {"this_property": ["Drawing of randomly displaced supercells: 1 s on 4 vCPUs (Intel Xeon).", "r²SCAN+rVV10 single point, 72 runs: from 10 s (24 atoms, 12 k-points) to 51 s (40 atoms, 2×2×2 k-mesh) on 4 vCPUs, summing to 30 min.", "r²SCAN+rVV10 single point, 2 runs (40 atoms, 16 k-points): 3 s each on one H100 GPU.", "r²SCAN+rVV10 single point, 20 runs: from 4 s (24 atoms, 12 k-points) to 17 s (32 atoms, 12 k-points) on 16 vCPUs, summing to 2.8 min.", "r²SCAN DFPT permittivity and Born charges with their ground state (8 atoms, 4×4×4 k-mesh, further k-points of its own for the field's response): 52 s on 4 vCPUs (Intel Xeon 6975P-C).", "phono3py and FourPhonon, phonon Boltzmann transport with three-phonon scattering and randomly sampled four-phonon processes, after a fit of force constants to given forces (8 atoms, 1,458 three-phonon q-points): 3.8 min on 16 vCPUs (AMD EPYC).", "Together these used 3.8 vCPU-hours and 7 s of an H100."]}}